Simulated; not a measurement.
{"series": "On fluorides and fluorinated surfaces, a metal atom takes 2 CH₃COO in exchange for the surface's halide", "what_changes": "the surface", "about": "These values are gathered from the members' own records, and the series may have further members that aren't given here. A pair of members is compared in the methods that have both. The methods disagree on it if two put it in opposite orders, each by more than any stated margin, and it's otherwise too close to tell if one is within that margin. Signs are counted likewise. A percentage is null where the mean size is within the margin. Agreement between methods doesn't show that they're right.", "quantities": [{"quantity": "the energy to take up the last ligand from its acid, in eV", "methods_and_checks": ["A model of a step in thermal atomic layer etching. Materials and reagents are varied systematically, so this pair needn't be a known or workable etch. Each value is the energy of its equation's right side less the left, so a large positive one is a very unfavourable step. What isn't in square brackets is a gas. Each gas is the one written molecule, though some would condense or form dimers, as those of Al and Ga do strongly. Plane-wave PAW DFT, with no zero-point terms. Learned potentials proposed the structures, r²SCAN+rVV10 converged them, and any other method is a single point on those. RPBE has no dispersion term, so can put a state that dispersion binds, as it does a large adsorbed molecule, far too high. This sort missed our check against the temperatures at which chlorosilanes and TiCl₄ begin to etch fluoride powders, which tests only an order. Over 17 cases, the energy of an atom's whole removal from one flat face in r²SCAN+rVV10 put 28 of 38 like pairs (74%) in the measured order, where the mark was 75% and chance gives 50%. Those cases rest on seven slabs, and no other ligand or sort of surface was tested. With two or more ligands on the atom, one search alone can miss a far lower form. "], "members": [{"member": "HfF₄(100)", "note": "[Hf with 1 CH₃COO] + CH₃COOH → [Hf with 2 CH₃COO] + HF.", "r²SCAN+rVV10": -0.53, "HSE06-D3(BJ)": -0.49, "rev-vdW-DF2": -0.31, "RPBE": 0.44, "ωB97M-V": -0.6}, {"member": "LaF₃(0001)", "note": "[La with 1 CH₃COO] + CH₃COOH → [La with 2 CH₃COO] + HF.", "r²SCAN+rVV10": -0.21, "HSE06-D3(BJ)": -0.24, "rev-vdW-DF2": -0.13, "RPBE": 0.52, "ωB97M-V": -0.29}, {"member": "MgF₂(110)", "note": "[Mg with 1 CH₃COO] + CH₃COOH → [Mg with 2 CH₃COO] + HF. By a learned potential, the surface with 2 CH₃COO on its Mg atom and 2 F fewer is metastable by about 0.5 eV.", "r²SCAN+rVV10": 0.1, "HSE06-D3(BJ)": 0.12, "rev-vdW-DF2": 0.23, "RPBE": 0.94, "ωB97M-V": 0.04}, {"member": "ScF₃(100) at its fivefold site", "note": "[Sc with 1 CH₃COO] + CH₃COOH → [Sc with 2 CH₃COO] + HF. By a learned potential, the surface with 2 CH₃COO on its Sc atom and 2 F fewer is metastable by about 0.5 eV. Its own record lists a doubt.", "r²SCAN+rVV10": -0.32, "HSE06-D3(BJ)": -0.23, "rev-vdW-DF2": -0.14, "RPBE": 0.6, "ωB97M-V": -0.37}, {"member": "SnF₄(001)", "note": "[Sn with 1 CH₃COO] + CH₃COOH → [Sn with 2 CH₃COO] + HF.", "r²SCAN+rVV10": 0.04, "HSE06-D3(BJ)": 0.15, "rev-vdW-DF2": 0.07, "RPBE": 0.68, "ωB97M-V": 0.0}, {"member": "SrF₂(111)", "note": "[Sr with 1 CH₃COO] + CH₃COOH → [Sr with 2 CH₃COO] + HF.", "r²SCAN+rVV10": 0.08, "HSE06-D3(BJ)": 0.02, "rev-vdW-DF2": 0.14, "RPBE": 0.61, "ωB97M-V": 0.04}, {"member": "ZnF₂(110)", "note": "[Zn with 1 CH₃COO] + CH₃COOH → [Zn with 2 CH₃COO] + HF.", "r²SCAN+rVV10": -0.32, "HSE06-D3(BJ)": -0.2, "rev-vdW-DF2": -0.18, "RPBE": 0.62, "ωB97M-V": -0.32}, {"member": "fluorinated bixbyite In₂O₃(111), with 3.4 F per nm²", "note": "[In with 1 CH₃COO] + CH₃COOH → [In with 2 CH₃COO] + HF. By a learned potential, the surface with 2 CH₃COO on its In atom and 2 F fewer is metastable by about 0.5 eV.", "r²SCAN+rVV10": -0.12, "HSE06-D3(BJ)": -0.18, "rev-vdW-DF2": 0.0, "RPBE": 0.6, "ωB97M-V": -0.19}, {"member": "fluorinated monoclinic HfO₂(-111), with 18.3 F per nm²", "note": "[Hf with 1 CH₃COO] + CH₃COOH → [Hf with 2 CH₃COO] + HF. It starts from a rebuilt surface, 1.19 eV below the prepared one in r²SCAN+rVV10, in which the Hf atom has already come out onto the surface, 6.3 Å from its site, and has 6 F as neighbours. An O and an F have also traded sites 8 Å from that atom, which gives 0.2 eV of that gain. With 1 CH₃COO, 1 of the surface's own O has changed site. That state's energy includes this, on which the methods can differ much. With 1 CH₃COO, the Hf atom has moved 6.6 Å from its place in the rebuilt surface. With 2 CH₃COO, 1 of the surface's own O has changed site. That state's energy includes this, on which the methods can differ much. With 2 CH₃COO, the Hf atom has moved 5.9 Å from its place in the rebuilt surface. The whole face can rebuild to a lower form. Its own record lists a doubt.", "r²SCAN+rVV10": -0.42, "HSE06-D3(BJ)": -0.53, "rev-vdW-DF2": -0.3, "RPBE": 0.16, "ωB97M-V": -0.42}, {"member": "fluorinated monoclinic ZrO₂(-111), with 18.0 F per nm²", "note": "[Zr with 1 CH₃COO] + CH₃COOH → [Zr with 2 CH₃COO] + HF. It starts from a rebuilt surface, 0.85 eV below the prepared one in r²SCAN+rVV10, in which the Zr atom has already come out onto the surface, 6.4 Å from its site, and has 6 F as neighbours. An O and an F have also traded sites 8 Å from that atom, which gives 0.2 eV of that gain. With 1 CH₃COO, 1 of the surface's own O has changed site. That state's energy includes this, on which the methods can differ much. With 1 CH₃COO, the Zr atom has moved 6.7 Å from its place in the rebuilt surface. With 2 CH₃COO, 2 of the surface's own O have changed site. That state's energy includes this, on which the methods can differ much. With 2 CH₃COO, the Zr atom has sunk back towards the slab, which undoes part of the rebuilding. The whole face can rebuild to a lower form. Its own record lists a doubt.", "r²SCAN+rVV10": -0.34, "HSE06-D3(BJ)": -0.22, "rev-vdW-DF2": -0.04, "RPBE": 0.96, "ωB97M-V": -0.32}, {"member": "fluorinated wurtzite ZnO(10-10), with 11.9 F per nm²", "note": "[Zn with 1 CH₃COO] + CH₃COOH → [Zn with 2 CH₃COO] + HF. With 1 CH₃COO, 1 of the surface's own O has changed site. That state's energy includes this, on which the methods can differ much. With 1 CH₃COO, the Zn atom has moved 4.7 Å from its site, and is already partly removed. With 2 CH₃COO, 1 of the surface's own O has changed site. That state's energy includes this, on which the methods can differ much. With 2 CH₃COO, the Zn atom has moved 4.7 Å from its site, and is already partly removed. The whole face can rebuild to a lower form.", "r²SCAN+rVV10": -0.57, "HSE06-D3(BJ)": -0.56, "rev-vdW-DF2": -0.46, "RPBE": 0.16, "ωB97M-V": -0.58}, {"member": "fluorinated α-Al₂O₃(0001), with 10.2 F per nm²", "note": "[Al with 1 CH₃COO] + CH₃COOH → [Al with 2 CH₃COO] + HF. It starts from a rebuilt surface, 0.97 eV below the prepared one in r²SCAN+rVV10, in which the Al atom has moved 5.5 Å and has 3 F and 3 O as neighbours. Its own record lists a doubt.", "r²SCAN+rVV10": -0.54, "HSE06-D3(BJ)": -0.61, "rev-vdW-DF2": -0.48, "RPBE": 0.11, "ωB97M-V": -0.61}, {"member": "fluorinated α-Al₂O₃(0001), with 15.3 F per nm²", "note": "[Al with 1 CH₃COO] + CH₃COOH → [Al with 2 CH₃COO] + HF. With 2 CH₃COO, the Al atom has moved 1.6 Å from its site, and is already partly removed. Its own record lists a doubt.", "r²SCAN+rVV10": 0.62, "HSE06-D3(BJ)": 0.7, "rev-vdW-DF2": 0.54, "RPBE": 1.06, "ωB97M-V": 0.51}, {"member": "fluorinated β-Ga₂O₃(010), with 11.6 F per nm²", "note": "[Ga with 1 CH₃COO] + CH₃COOH → [Ga with 2 CH₃COO] + HF. By a learned potential, the surface with 2 CH₃COO on its Ga atom and 2 F fewer is metastable by about 0.3 eV. The whole face can rebuild to a lower form.", "r²SCAN+rVV10": -0.69, "HSE06-D3(BJ)": -0.68, "rev-vdW-DF2": -0.56, "RPBE": 0.04, "ωB97M-V": -0.7}, {"member": "α-AlF₃(01-12) at its fivefold site", "note": "[Al with 1 CH₃COO] + CH₃COOH → [Al with 2 CH₃COO] + HF. By a learned potential, the surface with 2 CH₃COO on its Al atom and 2 F fewer is metastable by about 1.1 eV.", "r²SCAN+rVV10": -0.06, "HSE06-D3(BJ)": 0.12, "rev-vdW-DF2": 0.04, "RPBE": 0.92, "ωB97M-V": -0.13}, {"member": "α-AlF₃(01-12) at its sixfold site", "note": "[Al with 1 CH₃COO] + CH₃COOH → [Al with 2 CH₃COO] + HF. By a learned potential, the surface with 2 CH₃COO on its Al atom and 2 F fewer is metastable by about 0.8 eV.", "r²SCAN+rVV10": -0.42, "HSE06-D3(BJ)": -0.34, "rev-vdW-DF2": -0.29, "RPBE": 0.45, "ωB97M-V": -0.46}, {"member": "α-AlF₃(01-12) with one added AlF₃ unit", "note": "[Al with 1 CH₃COO] + CH₃COOH → [Al with 2 CH₃COO] + HF. With 1 CH₃COO, the Al atom has moved 4.6 Å from its site. With 2 CH₃COO, the Al atom has moved 4.3 Å from its site. By a learned potential, the surface with 1 CH₃COO on its Al atom and 1 F fewer is metastable by about 0.4 eV.", "r²SCAN+rVV10": -0.6, "HSE06-D3(BJ)": -0.58, "rev-vdW-DF2": -0.5, "RPBE": -0.02, "ωB97M-V": -0.62}, {"member": "β-ZrF₄(100)", "note": "[Zr with 1 CH₃COO] + CH₃COOH → [Zr with 2 CH₃COO] + HF.", "r²SCAN+rVV10": -0.43, "HSE06-D3(BJ)": -0.39, "rev-vdW-DF2": -0.23, "RPBE": 0.52, "ωB97M-V": -0.48}, {"member": "β-ZrF₄(100) with one added ZrF₄ unit", "note": "[Zr with 1 CH₃COO] + CH₃COOH → [Zr with 2 CH₃COO] + HF. It starts from a rebuilt surface, 0.06 eV below the prepared one in r²SCAN+rVV10, in which the Zr atom has 6 F as neighbours. HSE06-D3(BJ), rev-vdW-DF2 and above all RPBE put the prepared surface below the rebuilt one, which shifts their values wherever only one side is rebuilt. With 1 CH₃COO, 1 of the surface's own F has gone to a new site, and that state's energy includes this, on which the methods can differ much.", "r²SCAN+rVV10": -0.49, "HSE06-D3(BJ)": -0.42, "rev-vdW-DF2": -0.37, "RPBE": 0.32, "ωB97M-V": -0.56}], "agreement": {"margin": 0.03, "all methods but RPBE": {"on_each_member's_sign": {"agree": 15, "disagree": 1, "too_close_to_tell": 3}, "on_each_pair's_order": {"agree": 142, "disagree": 11, "too_close_to_tell": 18}}, "all methods": {"on_each_member's_sign": {"agree": 2, "disagree": 14, "too_close_to_tell": 3}, "on_each_pair's_order": {"agree": 131, "disagree": 18, "too_close_to_tell": 22}}, "HSE06-D3(BJ) against r²SCAN+rVV10": {"on_each_member's_sign": {"agree": 17, "disagree": 1, "too_close_to_tell": 1}, "on_each_pair's_order": {"agree": 147, "disagree": 5, "too_close_to_tell": 19}, "mean_difference": 0.0347, "mean_absolute_difference_as_percent_of_the_mean_size": 19.1, "mean_absolute_difference_in_changes_between_members_as_percent_of_their_mean_size": 25.2}, "rev-vdW-DF2 against r²SCAN+rVV10": {"on_each_member's_sign": {"agree": 17, "disagree": 1, "too_close_to_tell": 1}, "on_each_pair's_order": {"agree": 154, "disagree": 2, "too_close_to_tell": 15}, "mean_difference": 0.118, "mean_absolute_difference_as_percent_of_the_mean_size": 34.9, "mean_absolute_difference_in_changes_between_members_as_percent_of_their_mean_size": 23.8}, "ωB97M-V against r²SCAN+rVV10": {"on_each_member's_sign": {"agree": 18, "disagree": 0, "too_close_to_tell": 1}, "on_each_pair's_order": {"agree": 155, "disagree": 0, "too_close_to_tell": 16}, "mean_difference": -0.0442, "mean_absolute_difference_as_percent_of_the_mean_size": 12.8, "mean_absolute_difference_in_changes_between_members_as_percent_of_their_mean_size": 10.9}, "RPBE against r²SCAN+rVV10": {"on_each_member's_sign": {"agree": 4, "disagree": 14, "too_close_to_tell": 1}, "on_each_pair's_order": {"agree": 137, "disagree": 14, "too_close_to_tell": 20}, "mean_difference": 0.785, "mean_absolute_difference_as_percent_of_the_mean_size": 216.1, "mean_absolute_difference_in_changes_between_members_as_percent_of_their_mean_size": 64.9}}}, {"quantity": "the energy for the atom to leave with its ligands, in eV", "methods_and_checks": ["A model of a step in thermal atomic layer etching. Materials and reagents are varied systematically, so this pair needn't be a known or workable etch. Each value is the energy of its equation's right side less the left, so a large positive one is a very unfavourable step. What isn't in square brackets is a gas. Each gas is the one written molecule, though some would condense or form dimers, as those of Al and Ga do strongly. Plane-wave PAW DFT, with no zero-point terms. Learned potentials proposed the structures, r²SCAN+rVV10 converged them, and any other method is a single point on those. RPBE has no dispersion term, so can put a state that dispersion binds, as it does a large adsorbed molecule, far too high. This sort missed our check against the temperatures at which chlorosilanes and TiCl₄ begin to etch fluoride powders, which tests only an order. Over 17 cases, the energy of an atom's whole removal from one flat face in r²SCAN+rVV10 put 28 of 38 like pairs (74%) in the measured order, where the mark was 75% and chance gives 50%. Those cases rest on seven slabs, and no other ligand or sort of surface was tested. With two or more ligands on the atom, one search alone can miss a far lower form. "], "members": [{"member": "HfF₄(100)", "note": "[Hf with 2 CH₃COO] → [vacancy] + HfF₂(CH₃COO)₂.", "r²SCAN+rVV10": 5.06, "HSE06-D3(BJ)": 4.61, "rev-vdW-DF2": 3.85, "RPBE": 0.84, "ωB97M-V": 5.15}, {"member": "LaF₃(0001)", "note": "[La with 2 CH₃COO] → [vacancy] + LaF(CH₃COO)₂.", "r²SCAN+rVV10": 6.25, "HSE06-D3(BJ)": 5.87, "rev-vdW-DF2": 5.24, "RPBE": 2.13, "ωB97M-V": 6.52}, {"member": "MgF₂(110)", "note": "[Mg with 2 CH₃COO] → [vacancy] + Mg(CH₃COO)₂. By a learned potential, the surface with 2 CH₃COO on its Mg atom and 2 F fewer is metastable by about 0.5 eV. In r²SCAN+rVV10 the vacancy can heal by 1.0 eV.", "r²SCAN+rVV10": 5.64, "HSE06-D3(BJ)": 5.36, "rev-vdW-DF2": 4.8, "RPBE": 2.72, "ωB97M-V": 5.53}, {"member": "ScF₃(100) at its fivefold site", "note": "[Sc with 2 CH₃COO] → [vacancy] + ScF(CH₃COO)₂. By a learned potential, the surface with 2 CH₃COO on its Sc atom and 2 F fewer is metastable by about 0.5 eV. In r²SCAN+rVV10 the vacancy can heal by 0.5 eV. Its own record lists a doubt.", "r²SCAN+rVV10": 5.57, "HSE06-D3(BJ)": 5.96, "rev-vdW-DF2": 5.13, "RPBE": 3.99, "ωB97M-V": 5.74}, {"member": "SnF₄(001)", "note": "[Sn with 2 CH₃COO] → [vacancy] + SnF₂(CH₃COO)₂.", "r²SCAN+rVV10": 4.01, "HSE06-D3(BJ)": 3.37, "rev-vdW-DF2": 2.91, "RPBE": 0.44, "ωB97M-V": 3.88}, {"member": "SrF₂(111)", "note": "[Sr with 2 CH₃COO] → [vacancy] + Sr(CH₃COO)₂.", "r²SCAN+rVV10": 5.76, "HSE06-D3(BJ)": 5.76, "rev-vdW-DF2": 5.24, "RPBE": 3.5, "ωB97M-V": 5.85}, {"member": "ZnF₂(110)", "note": "[Zn with 2 CH₃COO] → [vacancy] + Zn(CH₃COO)₂. In r²SCAN+rVV10 the vacancy can heal by 0.7 eV.", "r²SCAN+rVV10": 4.5, "HSE06-D3(BJ)": 3.88, "rev-vdW-DF2": 3.49, "RPBE": 1.07, "ωB97M-V": 4.36}, {"member": "fluorinated bixbyite In₂O₃(111), with 3.4 F per nm²", "note": "[In with 2 CH₃COO] → [vacancy] + InF(CH₃COO)₂. By a learned potential, the surface with 2 CH₃COO on its In atom and 2 F fewer is metastable by about 0.5 eV.", "r²SCAN+rVV10": 5.75, "HSE06-D3(BJ)": 5.48, "rev-vdW-DF2": 4.57, "RPBE": 2.11, "ωB97M-V": 5.97}, {"member": "fluorinated monoclinic HfO₂(-111), with 18.3 F per nm²", "note": "[Hf with 2 CH₃COO] → [vacancy] + HfF₂(CH₃COO)₂. It starts from a rebuilt surface, 1.19 eV below the prepared one in r²SCAN+rVV10, in which the Hf atom has already come out onto the surface, 6.3 Å from its site, and has 6 F as neighbours. An O and an F have also traded sites 8 Å from that atom, which gives 0.2 eV of that gain. With 2 CH₃COO, 1 of the surface's own O has changed site. That state's energy includes this, on which the methods can differ much. With 2 CH₃COO, the Hf atom has moved 5.9 Å from its place in the rebuilt surface. The whole face can rebuild to a lower form. Its own record lists a doubt.", "r²SCAN+rVV10": 3.99, "HSE06-D3(BJ)": 3.89, "rev-vdW-DF2": 3.11, "RPBE": 0.57, "ωB97M-V": 4.08}, {"member": "fluorinated monoclinic ZrO₂(-111), with 18.0 F per nm²", "note": "[Zr with 2 CH₃COO] → [vacancy] + ZrF₂(CH₃COO)₂. It starts from a rebuilt surface, 0.85 eV below the prepared one in r²SCAN+rVV10, in which the Zr atom has already come out onto the surface, 6.4 Å from its site, and has 6 F as neighbours. An O and an F have also traded sites 8 Å from that atom, which gives 0.2 eV of that gain. With 2 CH₃COO, 2 of the surface's own O have changed site. That state's energy includes this, on which the methods can differ much. With 2 CH₃COO, the Zr atom has sunk back towards the slab, which undoes part of the rebuilding. The whole face can rebuild to a lower form. Its own record lists a doubt.", "r²SCAN+rVV10": 3.83, "HSE06-D3(BJ)": 3.62, "rev-vdW-DF2": 2.88, "RPBE": -0.22, "ωB97M-V": 3.97}, {"member": "fluorinated wurtzite ZnO(10-10), with 11.9 F per nm²", "note": "[Zn with 2 CH₃COO] → [vacancy] + Zn(CH₃COO)₂. With 2 CH₃COO, 1 of the surface's own O has changed site. That state's energy includes this, on which the methods can differ much. With 2 CH₃COO, the Zn atom has moved 4.7 Å from its site, and is already partly removed. Around the vacancy, 1 of the surface's own O has changed site. That state's energy includes this, on which the methods can differ much. The whole face can rebuild to a lower form.", "r²SCAN+rVV10": 3.58, "HSE06-D3(BJ)": 3.33, "rev-vdW-DF2": 2.9, "RPBE": 1.09, "ωB97M-V": 3.54}, {"member": "fluorinated α-Al₂O₃(0001), with 10.2 F per nm²", "note": "[Al with 2 CH₃COO] → [vacancy] + AlF(CH₃COO)₂. It starts from a rebuilt surface, 0.97 eV below the prepared one in r²SCAN+rVV10, in which the Al atom has moved 5.5 Å and has 3 F and 3 O as neighbours. Its own record lists a doubt.", "r²SCAN+rVV10": 5.7, "HSE06-D3(BJ)": 5.7, "rev-vdW-DF2": 5.14, "RPBE": 3.47, "ωB97M-V": 5.66}, {"member": "fluorinated α-Al₂O₃(0001), with 15.3 F per nm²", "note": "[Al with 2 CH₃COO] → [vacancy] + AlF(CH₃COO)₂. With 2 CH₃COO, the Al atom has moved 1.6 Å from its site, and is already partly removed. Its own record lists a doubt.", "r²SCAN+rVV10": 3.1, "HSE06-D3(BJ)": 2.86, "rev-vdW-DF2": 2.5, "RPBE": 0.12, "ωB97M-V": 3.16}, {"member": "fluorinated β-Ga₂O₃(010), with 11.6 F per nm²", "note": "[Ga with 2 CH₃COO] → [vacancy] + GaF(CH₃COO)₂. By a learned potential, the surface with 2 CH₃COO on its Ga atom and 2 F fewer is metastable by about 0.3 eV. In r²SCAN+rVV10 the vacancy can heal by 1.2 eV. The whole face can rebuild to a lower form.", "r²SCAN+rVV10": 6.07, "HSE06-D3(BJ)": 5.49, "rev-vdW-DF2": 4.93, "RPBE": 2.36, "ωB97M-V": 6.07}, {"member": "α-AlF₃(01-12) at its fivefold site", "note": "[Al with 2 CH₃COO] → [vacancy] + AlF(CH₃COO)₂. By a learned potential, the surface with 2 CH₃COO on its Al atom and 2 F fewer is metastable by about 1.1 eV. In r²SCAN+rVV10 the vacancy can heal by 0.7 eV.", "r²SCAN+rVV10": 6.57, "HSE06-D3(BJ)": 5.88, "rev-vdW-DF2": 5.54, "RPBE": 2.81, "ωB97M-V": 6.45}, {"member": "α-AlF₃(01-12) at its sixfold site", "note": "[Al with 2 CH₃COO] → [vacancy] + AlF(CH₃COO)₂. By a learned potential, the surface with 2 CH₃COO on its Al atom and 2 F fewer is metastable by about 0.8 eV. In r²SCAN+rVV10 the vacancy can heal by 0.8 eV.", "r²SCAN+rVV10": 7.0, "HSE06-D3(BJ)": 6.41, "rev-vdW-DF2": 5.93, "RPBE": 3.36, "ωB97M-V": 6.84}, {"member": "α-AlF₃(01-12) with one added AlF₃ unit", "note": "[Al with 2 CH₃COO] → [vacancy] + AlF(CH₃COO)₂. With 2 CH₃COO, the Al atom has moved 4.3 Å from its site.", "r²SCAN+rVV10": 4.44, "HSE06-D3(BJ)": 4.13, "rev-vdW-DF2": 3.83, "RPBE": 2.15, "ωB97M-V": 4.36}, {"member": "β-ZrF₄(100)", "note": "[Zr with 2 CH₃COO] → [vacancy] + ZrF₂(CH₃COO)₂.", "r²SCAN+rVV10": 4.75, "HSE06-D3(BJ)": 4.39, "rev-vdW-DF2": 3.63, "RPBE": 0.61, "ωB97M-V": 4.84}, {"member": "β-ZrF₄(100) with one added ZrF₄ unit", "note": "[Zr with 2 CH₃COO] → [vacancy] + ZrF₂(CH₃COO)₂. It starts from a rebuilt surface, 0.06 eV below the prepared one in r²SCAN+rVV10, in which the Zr atom has 6 F as neighbours. HSE06-D3(BJ), rev-vdW-DF2 and above all RPBE put the prepared surface below the rebuilt one, which shifts their values wherever only one side is rebuilt.", "r²SCAN+rVV10": 3.51, "HSE06-D3(BJ)": 3.05, "rev-vdW-DF2": 2.63, "RPBE": 0.0, "ωB97M-V": 3.6}], "agreement": {"margin": 0.03, "all methods but RPBE": {"on_each_member's_sign": {"agree": 19, "disagree": 0}, "on_each_pair's_order": {"agree": 147, "disagree": 17, "too_close_to_tell": 7}}, "all methods": {"on_each_member's_sign": {"agree": 17, "disagree": 1, "too_close_to_tell": 1}, "on_each_pair's_order": {"agree": 125, "disagree": 39, "too_close_to_tell": 7}}, "HSE06-D3(BJ) against r²SCAN+rVV10": {"on_each_member's_sign": {"agree": 19, "disagree": 0}, "on_each_pair's_order": {"agree": 154, "disagree": 12, "too_close_to_tell": 5}, "mean_difference": -0.318, "mean_absolute_difference_as_percent_of_the_mean_size": 7.2, "mean_absolute_difference_in_changes_between_members_as_percent_of_their_mean_size": 22.5}, "rev-vdW-DF2 against r²SCAN+rVV10": {"on_each_member's_sign": {"agree": 19, "disagree": 0}, "on_each_pair's_order": {"agree": 154, "disagree": 9, "too_close_to_tell": 8}, "mean_difference": -0.886, "mean_absolute_difference_as_percent_of_the_mean_size": 17.7, "mean_absolute_difference_in_changes_between_members_as_percent_of_their_mean_size": 21.3}, "ωB97M-V against r²SCAN+rVV10": {"on_each_member's_sign": {"agree": 19, "disagree": 0}, "on_each_pair's_order": {"agree": 163, "disagree": 5, "too_close_to_tell": 3}, "mean_difference": 0.0258, "mean_absolute_difference_as_percent_of_the_mean_size": 2.2, "mean_absolute_difference_in_changes_between_members_as_percent_of_their_mean_size": 11.2}, "RPBE against r²SCAN+rVV10": {"on_each_member's_sign": {"agree": 17, "disagree": 1, "too_close_to_tell": 1}, "on_each_pair's_order": {"agree": 130, "disagree": 35, "too_close_to_tell": 6}, "mean_difference": -3.26, "mean_absolute_difference_as_percent_of_the_mean_size": 65.2, "mean_absolute_difference_in_changes_between_members_as_percent_of_their_mean_size": 65.3}}}, {"quantity": "the energy of the whole removal from this site, in eV", "methods_and_checks": ["A model of a step in thermal atomic layer etching. Materials and reagents are varied systematically, so this pair needn't be a known or workable etch. Each value is the energy of its equation's right side less the left, so a large positive one is a very unfavourable step. What isn't in square brackets is a gas. Each gas is the one written molecule, though some would condense or form dimers, as those of Al and Ga do strongly. Plane-wave PAW DFT, with no zero-point terms. Learned potentials proposed the structures, r²SCAN+rVV10 converged them, and any other method is a single point on those. RPBE has no dispersion term, so can put a state that dispersion binds, as it does a large adsorbed molecule, far too high. This sort missed our check against the temperatures at which chlorosilanes and TiCl₄ begin to etch fluoride powders, which tests only an order. Over 17 cases, the energy of an atom's whole removal from one flat face in r²SCAN+rVV10 put 28 of 38 like pairs (74%) in the measured order, where the mark was 75% and chance gives 50%. Those cases rest on seven slabs, and no other ligand or sort of surface was tested. With two or more ligands on the atom, one search alone can miss a far lower form. "], "members": [{"member": "HfF₄(100)", "note": "[surface] + 2 CH₃COOH → [vacancy] + HfF₂(CH₃COO)₂ + 2 HF.", "r²SCAN+rVV10": 3.72, "HSE06-D3(BJ)": 3.33, "rev-vdW-DF2": 2.91, "RPBE": 1.4, "ωB97M-V": 3.69}, {"member": "LaF₃(0001)", "note": "[surface] + 2 CH₃COOH → [vacancy] + LaF(CH₃COO)₂ + 2 HF.", "r²SCAN+rVV10": 6.0, "HSE06-D3(BJ)": 5.5, "rev-vdW-DF2": 5.11, "RPBE": 3.07, "ωB97M-V": 6.11}, {"member": "MgF₂(110)", "note": "[surface] + 2 CH₃COOH → [vacancy] + Mg(CH₃COO)₂ + 2 HF. In r²SCAN+rVV10 the vacancy can heal by 1.0 eV.", "r²SCAN+rVV10": 5.27, "HSE06-D3(BJ)": 5.0, "rev-vdW-DF2": 4.66, "RPBE": 3.73, "ωB97M-V": 5.06}, {"member": "ScF₃(100) at its fivefold site", "note": "[surface] + 2 CH₃COOH → [vacancy] + ScF(CH₃COO)₂ + 2 HF. In r²SCAN+rVV10 the vacancy can heal by 0.5 eV. Its own record lists a doubt.", "r²SCAN+rVV10": 4.41, "HSE06-D3(BJ)": 4.9, "rev-vdW-DF2": 4.29, "RPBE": 4.35, "ωB97M-V": 4.47}, {"member": "SnF₄(001)", "note": "[surface] + 2 CH₃COOH → [vacancy] + SnF₂(CH₃COO)₂ + 2 HF.", "r²SCAN+rVV10": 3.8, "HSE06-D3(BJ)": 3.4, "rev-vdW-DF2": 2.65, "RPBE": 1.21, "ωB97M-V": 3.62}, {"member": "SrF₂(111)", "note": "[surface] + 2 CH₃COOH → [vacancy] + Sr(CH₃COO)₂ + 2 HF.", "r²SCAN+rVV10": 6.05, "HSE06-D3(BJ)": 5.87, "rev-vdW-DF2": 5.61, "RPBE": 4.6, "ωB97M-V": 6.06}, {"member": "ZnF₂(110)", "note": "[surface] + 2 CH₃COOH → [vacancy] + Zn(CH₃COO)₂ + 2 HF. In r²SCAN+rVV10 the vacancy can heal by 0.7 eV.", "r²SCAN+rVV10": 3.47, "HSE06-D3(BJ)": 3.03, "rev-vdW-DF2": 2.71, "RPBE": 1.63, "ωB97M-V": 3.3}, {"member": "fluorinated bixbyite In₂O₃(111), with 3.4 F per nm²", "note": "[surface] + 2 CH₃COOH → [vacancy] + InF(CH₃COO)₂ + 2 HF.", "r²SCAN+rVV10": 5.44, "HSE06-D3(BJ)": 5.04, "rev-vdW-DF2": 4.5, "RPBE": 3.12, "ωB97M-V": 5.52}, {"member": "fluorinated monoclinic HfO₂(-111), with 18.3 F per nm²", "note": "[surface] + 2 CH₃COOH → [vacancy] + HfF₂(CH₃COO)₂ + 2 HF. It starts from a rebuilt surface, 1.19 eV below the prepared one in r²SCAN+rVV10, in which the Hf atom has already come out onto the surface, 6.3 Å from its site, and has 6 F as neighbours. An O and an F have also traded sites 8 Å from that atom, which gives 0.2 eV of that gain. The whole face can rebuild to a lower form. Its own record lists a doubt.", "r²SCAN+rVV10": 2.85, "HSE06-D3(BJ)": 2.69, "rev-vdW-DF2": 2.41, "RPBE": 1.62, "ωB97M-V": 2.87}, {"member": "fluorinated monoclinic ZrO₂(-111), with 18.0 F per nm²", "note": "[surface] + 2 CH₃COOH → [vacancy] + ZrF₂(CH₃COO)₂ + 2 HF. It starts from a rebuilt surface, 0.85 eV below the prepared one in r²SCAN+rVV10, in which the Zr atom has already come out onto the surface, 6.4 Å from its site, and has 6 F as neighbours. An O and an F have also traded sites 8 Å from that atom, which gives 0.2 eV of that gain. The whole face can rebuild to a lower form. Its own record lists a doubt.", "r²SCAN+rVV10": 2.83, "HSE06-D3(BJ)": 2.68, "rev-vdW-DF2": 2.41, "RPBE": 1.58, "ωB97M-V": 2.84}, {"member": "fluorinated wurtzite ZnO(10-10), with 11.9 F per nm²", "note": "[surface] + 2 CH₃COOH → [vacancy] + Zn(CH₃COO)₂ + 2 HF. Around the vacancy, 1 of the surface's own O has changed site. That state's energy includes this, on which the methods can differ much. The whole face can rebuild to a lower form.", "r²SCAN+rVV10": 2.2, "HSE06-D3(BJ)": 2.04, "rev-vdW-DF2": 1.83, "RPBE": 1.22, "ωB97M-V": 2.12}, {"member": "fluorinated α-Al₂O₃(0001), with 10.2 F per nm²", "note": "[surface] + 2 CH₃COOH → [vacancy] + AlF(CH₃COO)₂ + 2 HF. It starts from a rebuilt surface, 0.97 eV below the prepared one in r²SCAN+rVV10, in which the Al atom has moved 5.5 Å and has 3 F and 3 O as neighbours. Its own record lists a doubt.", "r²SCAN+rVV10": 4.01, "HSE06-D3(BJ)": 3.85, "rev-vdW-DF2": 3.59, "RPBE": 2.78, "ωB97M-V": 3.88}, {"member": "fluorinated α-Al₂O₃(0001), with 15.3 F per nm²", "note": "[surface] + 2 CH₃COOH → [vacancy] + AlF(CH₃COO)₂ + 2 HF. Its own record lists a doubt.", "r²SCAN+rVV10": 4.41, "HSE06-D3(BJ)": 4.16, "rev-vdW-DF2": 3.71, "RPBE": 2.36, "ωB97M-V": 4.24}, {"member": "fluorinated β-Ga₂O₃(010), with 11.6 F per nm²", "note": "[surface] + 2 CH₃COOH → [vacancy] + GaF(CH₃COO)₂ + 2 HF. In r²SCAN+rVV10 the vacancy can heal by 1.2 eV. The whole face can rebuild to a lower form.", "r²SCAN+rVV10": 4.2, "HSE06-D3(BJ)": 3.65, "rev-vdW-DF2": 3.37, "RPBE": 1.86, "ωB97M-V": 4.19}, {"member": "α-AlF₃(01-12) at its fivefold site", "note": "[surface] + 2 CH₃COOH → [vacancy] + AlF(CH₃COO)₂ + 2 HF. In r²SCAN+rVV10 the vacancy can heal by 0.7 eV.", "r²SCAN+rVV10": 5.25, "HSE06-D3(BJ)": 4.79, "rev-vdW-DF2": 4.46, "RPBE": 3.15, "ωB97M-V": 5.04}, {"member": "α-AlF₃(01-12) at its sixfold site", "note": "[surface] + 2 CH₃COOH → [vacancy] + AlF(CH₃COO)₂ + 2 HF. In r²SCAN+rVV10 the vacancy can heal by 0.8 eV.", "r²SCAN+rVV10": 5.31, "HSE06-D3(BJ)": 4.86, "rev-vdW-DF2": 4.52, "RPBE": 3.24, "ωB97M-V": 5.1}, {"member": "α-AlF₃(01-12) with one added AlF₃ unit", "note": "[surface] + 2 CH₃COOH → [vacancy] + AlF(CH₃COO)₂ + 2 HF.", "r²SCAN+rVV10": 3.07, "HSE06-D3(BJ)": 2.75, "rev-vdW-DF2": 2.56, "RPBE": 1.73, "ωB97M-V": 2.89}, {"member": "β-ZrF₄(100)", "note": "[surface] + 2 CH₃COOH → [vacancy] + ZrF₂(CH₃COO)₂ + 2 HF.", "r²SCAN+rVV10": 3.62, "HSE06-D3(BJ)": 3.31, "rev-vdW-DF2": 2.88, "RPBE": 1.34, "ωB97M-V": 3.62}, {"member": "β-ZrF₄(100) with one added ZrF₄ unit", "note": "[surface] + 2 CH₃COOH → [vacancy] + ZrF₂(CH₃COO)₂ + 2 HF. It starts from a rebuilt surface, 0.06 eV below the prepared one in r²SCAN+rVV10, in which the Zr atom has 6 F as neighbours. HSE06-D3(BJ), rev-vdW-DF2 and above all RPBE put the prepared surface below the rebuilt one, which shifts their values wherever only one side is rebuilt.", "r²SCAN+rVV10": 2.27, "HSE06-D3(BJ)": 1.75, "rev-vdW-DF2": 1.52, "RPBE": -0.18, "ωB97M-V": 2.25}], "agreement": {"margin": 0.03, "all methods but RPBE": {"on_each_member's_sign": {"agree": 19, "disagree": 0}, "on_each_pair's_order": {"agree": 155, "disagree": 10, "too_close_to_tell": 6}}, "all methods": {"on_each_member's_sign": {"agree": 18, "disagree": 1}, "on_each_pair's_order": {"agree": 132, "disagree": 31, "too_close_to_tell": 8}}, "HSE06-D3(BJ) against r²SCAN+rVV10": {"on_each_member's_sign": {"agree": 19, "disagree": 0}, "on_each_pair's_order": {"agree": 162, "disagree": 5, "too_close_to_tell": 4}, "mean_difference": -0.294, "mean_absolute_difference_as_percent_of_the_mean_size": 8.4, "mean_absolute_difference_in_changes_between_members_as_percent_of_their_mean_size": 16.5}, "rev-vdW-DF2 against r²SCAN+rVV10": {"on_each_member's_sign": {"agree": 19, "disagree": 0}, "on_each_pair's_order": {"agree": 159, "disagree": 7, "too_close_to_tell": 5}, "mean_difference": -0.657, "mean_absolute_difference_as_percent_of_the_mean_size": 16.0, "mean_absolute_difference_in_changes_between_members_as_percent_of_their_mean_size": 20.1}, "ωB97M-V against r²SCAN+rVV10": {"on_each_member's_sign": {"agree": 19, "disagree": 0}, "on_each_pair's_order": {"agree": 164, "disagree": 2, "too_close_to_tell": 5}, "mean_difference": -0.0689, "mean_absolute_difference_as_percent_of_the_mean_size": 2.4, "mean_absolute_difference_in_changes_between_members_as_percent_of_their_mean_size": 9.0}, "RPBE against r²SCAN+rVV10": {"on_each_member's_sign": {"agree": 18, "disagree": 1}, "on_each_pair's_order": {"agree": 135, "disagree": 30, "too_close_to_tell": 6}, "mean_difference": -1.81, "mean_absolute_difference_as_percent_of_the_mean_size": 44.0, "mean_absolute_difference_in_changes_between_members_as_percent_of_their_mean_size": 55.9}}}, {"quantity": "the energy of the whole removal from the bulk crystal, in eV", "methods_and_checks": ["A model of a step in thermal atomic layer etching. Materials and reagents are varied systematically, so this pair needn't be a known or workable etch. Each value is the energy of its equation's right side less the left, so a large positive one is a very unfavourable step. What isn't in square brackets is a gas. Each gas is the one written molecule, though some would condense or form dimers, as those of Al and Ga do strongly. Plane-wave PAW DFT, with no zero-point terms. Learned potentials proposed the structures, r²SCAN+rVV10 converged them, and any other method is a single point on those. RPBE has no dispersion term, so can put a state that dispersion binds, as it does a large adsorbed molecule, far too high. This sort missed our check against the temperatures at which chlorosilanes and TiCl₄ begin to etch fluoride powders, which tests only an order. Over 17 cases, the energy of an atom's whole removal from one flat face in r²SCAN+rVV10 put 28 of 38 like pairs (74%) in the measured order, where the mark was 75% and chance gives 50%. Those cases rest on seven slabs, and no other ligand or sort of surface was tested. With two or more ligands on the atom, one search alone can miss a far lower form. "], "members": [{"member": "HfF₄(100)", "note": "[Hf's share of the crystal] + 2 CH₃COOH → HfF₂(CH₃COO)₂ + 2 HF. It doesn't depend on the face.", "r²SCAN+rVV10": 2.79, "HSE06-D3(BJ)": 2.49, "rev-vdW-DF2": 2.2, "RPBE": 1.08, "ωB97M-V": 2.78}, {"member": "LaF₃(0001)", "note": "[La's share of the crystal] + 2 CH₃COOH → LaF(CH₃COO)₂ + 2 HF. It doesn't depend on the face.", "r²SCAN+rVV10": 4.26, "HSE06-D3(BJ)": 4.03, "rev-vdW-DF2": 3.72, "RPBE": 2.41, "ωB97M-V": 4.34}, {"member": "MgF₂(110)", "note": "[Mg's share of the crystal] + 2 CH₃COOH → Mg(CH₃COO)₂ + 2 HF. It doesn't depend on the face.", "r²SCAN+rVV10": 3.44, "HSE06-D3(BJ)": 3.29, "rev-vdW-DF2": 3.05, "RPBE": 2.4, "ωB97M-V": 3.29}, {"member": "ScF₃(100) at its fivefold site", "note": "[Sc's share of the crystal] + 2 CH₃COOH → ScF(CH₃COO)₂ + 2 HF. It doesn't depend on the face. Its own record lists a doubt.", "r²SCAN+rVV10": 3.13, "HSE06-D3(BJ)": 3.07, "rev-vdW-DF2": 2.78, "RPBE": 2.25, "ωB97M-V": 3.16}, {"member": "SnF₄(001)", "note": "[Sn's share of the crystal] + 2 CH₃COOH → SnF₂(CH₃COO)₂ + 2 HF. It doesn't depend on the face.", "r²SCAN+rVV10": 1.37, "HSE06-D3(BJ)": 1.1, "rev-vdW-DF2": 0.84, "RPBE": 0.04, "ωB97M-V": 1.28}, {"member": "SrF₂(111)", "note": "[Sr's share of the crystal] + 2 CH₃COOH → Sr(CH₃COO)₂ + 2 HF. It doesn't depend on the face.", "r²SCAN+rVV10": 3.89, "HSE06-D3(BJ)": 3.8, "rev-vdW-DF2": 3.59, "RPBE": 2.84, "ωB97M-V": 3.82}, {"member": "ZnF₂(110)", "note": "[Zn's share of the crystal] + 2 CH₃COOH → Zn(CH₃COO)₂ + 2 HF. It doesn't depend on the face.", "r²SCAN+rVV10": 2.29, "HSE06-D3(BJ)": 2.02, "rev-vdW-DF2": 1.79, "RPBE": 1.08, "ωB97M-V": 2.17}, {"member": "α-AlF₃(01-12) at its fivefold site", "note": "[Al's share of the crystal] + 2 CH₃COOH → AlF(CH₃COO)₂ + 2 HF. It doesn't depend on the face.", "r²SCAN+rVV10": 2.98, "HSE06-D3(BJ)": 2.7, "rev-vdW-DF2": 2.54, "RPBE": 1.73, "ωB97M-V": 2.83}, {"member": "α-AlF₃(01-12) at its sixfold site", "note": "[Al's share of the crystal] + 2 CH₃COOH → AlF(CH₃COO)₂ + 2 HF. It doesn't depend on the face.", "r²SCAN+rVV10": 2.98, "HSE06-D3(BJ)": 2.7, "rev-vdW-DF2": 2.54, "RPBE": 1.73, "ωB97M-V": 2.83}, {"member": "α-AlF₃(01-12) with one added AlF₃ unit", "note": "[Al's share of the crystal] + 2 CH₃COOH → AlF(CH₃COO)₂ + 2 HF. It doesn't depend on the face.", "r²SCAN+rVV10": 2.98, "HSE06-D3(BJ)": 2.7, "rev-vdW-DF2": 2.54, "RPBE": 1.73, "ωB97M-V": 2.83}, {"member": "β-ZrF₄(100)", "note": "[Zr's share of the crystal] + 2 CH₃COOH → ZrF₂(CH₃COO)₂ + 2 HF. It doesn't depend on the face.", "r²SCAN+rVV10": 2.76, "HSE06-D3(BJ)": 2.5, "rev-vdW-DF2": 2.2, "RPBE": 1.07, "ωB97M-V": 2.75}, {"member": "β-ZrF₄(100) with one added ZrF₄ unit", "note": "[Zr's share of the crystal] + 2 CH₃COOH → ZrF₂(CH₃COO)₂ + 2 HF. It doesn't depend on the face.", "r²SCAN+rVV10": 2.76, "HSE06-D3(BJ)": 2.5, "rev-vdW-DF2": 2.2, "RPBE": 1.07, "ωB97M-V": 2.75}], "agreement": {"margin": 0.03, "all methods but RPBE": {"on_each_member's_sign": {"agree": 12, "disagree": 0}, "on_each_pair's_order": {"agree": 60, "disagree": 0, "too_close_to_tell": 6}}, "all methods": {"on_each_member's_sign": {"agree": 12, "disagree": 0}, "on_each_pair's_order": {"agree": 55, "disagree": 1, "too_close_to_tell": 10}}, "HSE06-D3(BJ) against r²SCAN+rVV10": {"on_each_member's_sign": {"agree": 12, "disagree": 0}, "on_each_pair's_order": {"agree": 60, "disagree": 0, "too_close_to_tell": 6}, "mean_difference": -0.227, "mean_absolute_difference_as_percent_of_the_mean_size": 7.7, "mean_absolute_difference_in_changes_between_members_as_percent_of_their_mean_size": 10.4}, "rev-vdW-DF2 against r²SCAN+rVV10": {"on_each_member's_sign": {"agree": 12, "disagree": 0}, "on_each_pair's_order": {"agree": 60, "disagree": 0, "too_close_to_tell": 6}, "mean_difference": -0.47, "mean_absolute_difference_as_percent_of_the_mean_size": 15.8, "mean_absolute_difference_in_changes_between_members_as_percent_of_their_mean_size": 13.3}, "ωB97M-V against r²SCAN+rVV10": {"on_each_member's_sign": {"agree": 12, "disagree": 0}, "on_each_pair's_order": {"agree": 60, "disagree": 0, "too_close_to_tell": 6}, "mean_difference": -0.0667, "mean_absolute_difference_as_percent_of_the_mean_size": 2.9, "mean_absolute_difference_in_changes_between_members_as_percent_of_their_mean_size": 11.6}, "RPBE against r²SCAN+rVV10": {"on_each_member's_sign": {"agree": 12, "disagree": 0}, "on_each_pair's_order": {"agree": 55, "disagree": 1, "too_close_to_tell": 10}, "mean_difference": -1.35, "mean_absolute_difference_as_percent_of_the_mean_size": 45.5, "mean_absolute_difference_in_changes_between_members_as_percent_of_their_mean_size": 44.6}}}]}